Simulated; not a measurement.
{"series": "Responses to fields and strains: ZnO with 4 X on cation sites, in a cell of 48 formula units, as a film at +2% strain", "what_changes": "the element X", "about": "These values are gathered from the members' own records, and the series may have further members that aren't given here. A pair of members is compared in the methods that have both. The methods disagree on it if two put it in opposite orders, each by more than any stated margin, and it's otherwise too close to tell if one is within that margin. Signs are counted likewise. A percentage is null where the mean size is within the margin. Agreement between methods doesn't show that they're right.", "quantities": [{"quantity": "the wurtzite phase's static permittivity along c", "methods_and_checks": ["DFT, for one domain at 0 K, from structures that the learned potential PET-MAD proposed. Each functional has its own relaxations. Against measurements, the static permittivity of stress-free cells in r²SCAN+rVV10 had errors of +12 to +18% (2 values) in ZnO and its alloys."], "members": [{"member": "Be", "r²SCAN+rVV10": 9.98, "r²SCAN": 10.09, "PBEsol": 11.03, "LDA": 10.32}, {"member": "Ca", "r²SCAN+rVV10": 10.44, "r²SCAN": 10.54, "PBEsol": 11.5, "LDA": 10.82}, {"member": "Cd", "note": "Its own record lists a doubt. In PBEsol the wurtzite phase's gap is under 0.6 eV, where a functional's error in the gap can weigh heavily on the responses.", "r²SCAN+rVV10": 10.44, "r²SCAN": 10.54, "PBEsol": 11.89, "LDA": 11.1}], "agreement": {"margin": 0.05, "all methods": {"on_each_member's_sign": {"agree": 3, "disagree": 0}, "on_each_pair's_order": {"agree": 2, "disagree": 0, "too_close_to_tell": 1}}, "r²SCAN against r²SCAN+rVV10": {"on_each_member's_sign": {"agree": 3, "disagree": 0}, "on_each_pair's_order": {"agree": 2, "disagree": 0, "too_close_to_tell": 1}, "mean_difference": 0.103, "mean_absolute_difference_as_percent_of_the_mean_size": 1.0, "mean_absolute_difference_in_changes_between_members_as_percent_of_their_mean_size": 2.2}, "PBEsol against r²SCAN+rVV10": {"on_each_member's_sign": {"agree": 3, "disagree": 0}, "on_each_pair's_order": {"agree": 2, "disagree": 0, "too_close_to_tell": 1}, "mean_difference": 1.19, "mean_absolute_difference_as_percent_of_the_mean_size": 11.5, "mean_absolute_difference_in_changes_between_members_as_percent_of_their_mean_size": 87.0}, "LDA against r²SCAN+rVV10": {"on_each_member's_sign": {"agree": 3, "disagree": 0}, "on_each_pair's_order": {"agree": 2, "disagree": 0, "too_close_to_tell": 1}, "mean_difference": 0.46, "mean_absolute_difference_as_percent_of_the_mean_size": 4.5, "mean_absolute_difference_in_changes_between_members_as_percent_of_their_mean_size": 69.6}}}, {"quantity": "the wurtzite phase's e33, in C/m²", "methods_and_checks": ["DFT, for one domain at 0 K, from structures that the learned potential PET-MAD proposed. Each functional has its own relaxations. Against measurements, the constants e of stress-free cells in r²SCAN+rVV10 had errors of +9 to +43% (3 values) in ZnO and its alloys."], "members": [{"member": "Be", "r²SCAN+rVV10": 1.6, "r²SCAN": 1.53, "PBEsol": 1.5, "LDA": 1.57}, {"member": "Ca", "r²SCAN+rVV10": 1.84, "r²SCAN": 1.77, "PBEsol": 1.75, "LDA": 1.84}, {"member": "Cd", "note": "Its own record lists a doubt. In PBEsol the wurtzite phase's gap is under 0.6 eV, where a functional's error in the gap can weigh heavily on the responses.", "r²SCAN+rVV10": 1.69, "r²SCAN": 1.62, "PBEsol": 1.58, "LDA": 1.65}], "agreement": {"margin": 0.015, "all methods": {"on_each_member's_sign": {"agree": 3, "disagree": 0}, "on_each_pair's_order": {"agree": 3, "disagree": 0}}, "r²SCAN against r²SCAN+rVV10": {"on_each_member's_sign": {"agree": 3, "disagree": 0}, "on_each_pair's_order": {"agree": 3, "disagree": 0}, "mean_difference": -0.07, "mean_absolute_difference_as_percent_of_the_mean_size": 4.1, "mean_absolute_difference_in_changes_between_members_as_percent_of_their_mean_size": 0.0}, "PBEsol against r²SCAN+rVV10": {"on_each_member's_sign": {"agree": 3, "disagree": 0}, "on_each_pair's_order": {"agree": 3, "disagree": 0}, "mean_difference": -0.1, "mean_absolute_difference_as_percent_of_the_mean_size": 5.8, "mean_absolute_difference_in_changes_between_members_as_percent_of_their_mean_size": 8.3}, "LDA against r²SCAN+rVV10": {"on_each_member's_sign": {"agree": 3, "disagree": 0}, "on_each_pair's_order": {"agree": 3, "disagree": 0}, "mean_difference": -0.0233, "mean_absolute_difference_as_percent_of_the_mean_size": 1.4, "mean_absolute_difference_in_changes_between_members_as_percent_of_their_mean_size": 16.7}}}, {"quantity": "the wurtzite phase's d33 with its plane clamped, in pm/V", "methods_and_checks": ["DFT, for one domain at 0 K, from structures that the learned potential PET-MAD proposed. Each functional has its own relaxations. Against measurements, the constants d of stress-free cells in r²SCAN+rVV10 had errors of +71 to +122% (2 values) in ZnO and its alloys."], "members": [{"member": "Be", "r²SCAN+rVV10": 8.23, "r²SCAN": 7.88, "PBEsol": 7.84, "LDA": 7.47}, {"member": "Ca", "r²SCAN+rVV10": 12.07, "r²SCAN": 11.64, "PBEsol": 11.7, "LDA": 11.3}, {"member": "Cd", "note": "Its own record lists a doubt. In PBEsol the wurtzite phase's gap is under 0.6 eV, where a functional's error in the gap can weigh heavily on the responses.", "r²SCAN+rVV10": 10.04, "r²SCAN": 9.59, "PBEsol": 9.42, "LDA": 8.98}], "agreement": {"margin": 0.05, "all methods": {"on_each_member's_sign": {"agree": 3, "disagree": 0}, "on_each_pair's_order": {"agree": 3, "disagree": 0}}, "r²SCAN against r²SCAN+rVV10": {"on_each_member's_sign": {"agree": 3, "disagree": 0}, "on_each_pair's_order": {"agree": 3, "disagree": 0}, "mean_difference": -0.41, "mean_absolute_difference_as_percent_of_the_mean_size": 4.1, "mean_absolute_difference_in_changes_between_members_as_percent_of_their_mean_size": 2.6}, "PBEsol against r²SCAN+rVV10": {"on_each_member's_sign": {"agree": 3, "disagree": 0}, "on_each_pair's_order": {"agree": 3, "disagree": 0}, "mean_difference": -0.46, "mean_absolute_difference_as_percent_of_the_mean_size": 4.5, "mean_absolute_difference_in_changes_between_members_as_percent_of_their_mean_size": 6.5}, "LDA against r²SCAN+rVV10": {"on_each_member's_sign": {"agree": 3, "disagree": 0}, "on_each_pair's_order": {"agree": 3, "disagree": 0}, "mean_difference": -0.863, "mean_absolute_difference_as_percent_of_the_mean_size": 8.5, "mean_absolute_difference_in_changes_between_members_as_percent_of_their_mean_size": 7.8}}}, {"quantity": "the wurtzite phase's thickness coupling kt², in %", "methods_and_checks": ["DFT, for one domain at 0 K, from structures that the learned potential PET-MAD proposed. Each functional has its own relaxations. This quantity wasn't checked against measurements in ZnO."], "members": [{"member": "Be", "r²SCAN+rVV10": 13.0, "r²SCAN": 11.9, "PBEsol": 10.7, "LDA": 11.3}, {"member": "Ca", "r²SCAN+rVV10": 19.4, "r²SCAN": 18.1, "PBEsol": 16.7, "LDA": 17.8}, {"member": "Cd", "note": "Its own record lists a doubt. In PBEsol the wurtzite phase's gap is under 0.6 eV, where a functional's error in the gap can weigh heavily on the responses.", "r²SCAN+rVV10": 15.5, "r²SCAN": 14.3, "PBEsol": 12.4, "LDA": 13.1}], "agreement": {"margin": 0.15, "all methods": {"on_each_member's_sign": {"agree": 3, "disagree": 0}, "on_each_pair's_order": {"agree": 3, "disagree": 0}}, "r²SCAN against r²SCAN+rVV10": {"on_each_member's_sign": {"agree": 3, "disagree": 0}, "on_each_pair's_order": {"agree": 3, "disagree": 0}, "mean_difference": -1.2, "mean_absolute_difference_as_percent_of_the_mean_size": 7.5, "mean_absolute_difference_in_changes_between_members_as_percent_of_their_mean_size": 3.1}, "PBEsol against r²SCAN+rVV10": {"on_each_member's_sign": {"agree": 3, "disagree": 0}, "on_each_pair's_order": {"agree": 3, "disagree": 0}, "mean_difference": -2.7, "mean_absolute_difference_as_percent_of_the_mean_size": 16.9, "mean_absolute_difference_in_changes_between_members_as_percent_of_their_mean_size": 12.5}, "LDA against r²SCAN+rVV10": {"on_each_member's_sign": {"agree": 3, "disagree": 0}, "on_each_pair's_order": {"agree": 3, "disagree": 0}, "mean_difference": -1.9, "mean_absolute_difference_as_percent_of_the_mean_size": 11.9, "mean_absolute_difference_in_changes_between_members_as_percent_of_their_mean_size": 12.5}}}, {"quantity": "the wurtzite phase's C33, in GPa", "methods_and_checks": ["DFT, for one domain at 0 K, from structures that the learned potential PET-MAD proposed. Each functional has its own relaxations. Against measurements, the stiffness of stress-free cells in r²SCAN+rVV10 had errors of −19 to +14% (5 values) in ZnO and its alloys."], "members": [{"member": "Be", "r²SCAN+rVV10": 195.0, "r²SCAN": 194.0, "PBEsol": 191.0, "LDA": 210.0}, {"member": "Ca", "r²SCAN+rVV10": 153.0, "r²SCAN": 152.0, "PBEsol": 149.0, "LDA": 163.0}, {"member": "Cd", "note": "Its own record lists a doubt. In PBEsol the wurtzite phase's gap is under 0.6 eV, where a functional's error in the gap can weigh heavily on the responses.", "r²SCAN+rVV10": 169.0, "r²SCAN": 169.0, "PBEsol": 167.0, "LDA": 184.0}], "agreement": {"margin": 1.5, "all methods": {"on_each_member's_sign": {"agree": 3, "disagree": 0}, "on_each_pair's_order": {"agree": 3, "disagree": 0}}, "r²SCAN against r²SCAN+rVV10": {"on_each_member's_sign": {"agree": 3, "disagree": 0}, "on_each_pair's_order": {"agree": 3, "disagree": 0}, "mean_difference": -0.667, "mean_absolute_difference_as_percent_of_the_mean_size": 0.4, "mean_absolute_difference_in_changes_between_members_as_percent_of_their_mean_size": 2.4}, "PBEsol against r²SCAN+rVV10": {"on_each_member's_sign": {"agree": 3, "disagree": 0}, "on_each_pair's_order": {"agree": 3, "disagree": 0}, "mean_difference": -3.33, "mean_absolute_difference_as_percent_of_the_mean_size": 1.9, "mean_absolute_difference_in_changes_between_members_as_percent_of_their_mean_size": 4.8}, "LDA against r²SCAN+rVV10": {"on_each_member's_sign": {"agree": 3, "disagree": 0}, "on_each_pair's_order": {"agree": 3, "disagree": 0}, "mean_difference": 13.3, "mean_absolute_difference_as_percent_of_the_mean_size": 7.7, "mean_absolute_difference_in_changes_between_members_as_percent_of_their_mean_size": 11.9}}}]}